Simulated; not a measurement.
{"formula": "BaRhPF", "space_group": "P4/nmm", "property": "magnetic ground state among collinear orders", "method": {"name": "r²SCAN", "program": "dft", "known_error": "On metals with no moment on V to Ni or in an f shell in our tests, it told rightly whether a magnet has a net moment or is an antiferromagnet in 4 of 7, gave moments to 7 of 18 that have no magnetic order, and made weak magnets' moments several times too large. Its competing phases and elements may have used any of our builds. Put on one zero, their energies agreed within 0.13 meV per atom in nine of ten, but about one magnetic run in fifty ended in another state."}, "notes": ["The moments are spins alone, and a site's is that within a sphere whose radius is about 0.4 of its atom's shortest bond.", "The polarisation is averaged over about 0.1 eV."], "caution": "Some of these results are doubtful; see the notes after them.", "values": {"magnetic_order": "ferromagnetic", "kind_of_order_is_decided_in_this_method": false, "net_moment_μB_per_formula_unit": 0.37, "magnetisation_T": 0.056, "site_moments_μB": {"Rh": 0.3}, "spin_polarisation_at_fermi_level_percent": 25, "list_of_orders": [{"order": "parallel spins", "energy_meV_per_magnetic_atom": 0}, {"order": "spins opposed in none of the Rh–Rh pairs at 2.89 Å and all at 9.36 Å", "energy_meV_per_magnetic_atom": 0.0}, {"order": "spins opposed in 1/4 of the Rh–Rh pairs at 2.89 Å and none at 9.36 Å (0.2 μB on Rh)", "energy_meV_per_magnetic_atom": 14.1}, {"order": "no moments", "energy_meV_per_magnetic_atom": 15.5}]}, "structure": {"origin_choice": 2, "cell": {"a": 4.093, "c": 9.363}, "sites": [["Ba", "2c", 0.25, 0.25, 0.3268], ["Rh", "2a", 0.75, 0.25, 0], ["P", "2c", 0.25, 0.25, 0.8744], ["F", "2b", 0.75, 0.25, 0.5]], "relaxed_in": "r²SCAN", "starting_structure": "a calculated one from the Alexandria database"}, "ground_state": {"method": "r²SCAN", "program": "dft", "energy_above_hull_meV_per_atom": 9}, "notes_on_the_results": {"notes": ["By their coarse meshes of k-points, the list's energies can be several meV off.", "The magnetic order is undecided, since the lowest states are too close to rank with confidence. One of them has opposed spins and no net moment, and the values are for another. DFT often gives a metal weak moments that the real one lacks, so this one's may not be real.", "This is the lowest state found from ten collinear starts. The list's distances and energies, per Rh, are from rougher runs with fewer k-points, on the structure relaxed from parallel spins. With the full k-points, and relaxed only where that promised a gain, the best other state lies within 0.1 meV per Rh of it."]}}